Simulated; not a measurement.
{"formula": "Ni6In2AlSn3", "space_group": "Pmm2", "property": "orbital make-up of the electronic states", "method": {"name": "r²SCAN, with Löwdin's projections of the states", "program": "our DFT code", "known_error": "In our tests on 61 crystals, our DFT code and VASP agreed within 0.05 eV on a centre and 1 point on a share nine times in ten, but another choice of orbitals often changes a share by 10 to 60% of itself, and typically moves a centre by 0.1 eV, or by 0.3 for an early metal's d and 0.7 for a metal's p."}, "notes": ["Our DFT code projects the states on free atoms' orbitals, made orthogonal by Löwdin's method, and our own script averages over energy, so counts and shares are approximate.", "A shell's centre is the mean energy of the middle 80% of its filled states, over all its element's atoms, and its marks are the means around their 10% and 90% points. Its count includes its share of the bonds, so a formally empty shell has one too.", "Densities of states are of both spins, and are converged to about 5%, except beside narrow peaks and in dips. Those at the Fermi level are averaged over about 0.1 eV, so beside a steep edge they take in its tail.", "The rest of the states lies in shells that aren't named, such as most elements' outer s, or in no orbital, as between the atoms. Most metals' empty p shells aren't projected on, so their neighbours' counts and shares take in part of that weight.", "These states are calculated without spin–orbit coupling, which would split In 5p and Sn 5p."], "structure": {"cell": {"a": 4.273, "b": 5.152, "c": 8.955}, "sites": [["Ni", "1a", 0, 0, 0], ["Ni", "1b", 0, 0.5, 0.4872], ["Ni", "2g", 0, 0.243, 0.2397], ["Ni", "2g", 0, 0.2489, 0.742], ["In", "1c", 0.5, 0, 0.8353], ["In", "1d", 0.5, 0.5, 0.657], ["Al", "1c", 0.5, 0, 0.1599], ["Sn", "1a", 0, 0, 0.4934], ["Sn", "1b", 0, 0.5, 0.9902], ["Sn", "1d", 0.5, 0.5, 0.3156]], "relaxed_in": "r²SCAN", "starting_structure": "a calculated one, made by putting other elements into a structure from the Materials Project or the Crystallography Open Database and relaxing it with the learned potential PET-OMat"}, "values": {"filled_shells": {"Ni 3d": {"electrons_per_atom": 8.9, "centre_eV": -2.11, "lower_mark_eV": -3.6, "upper_mark_eV": -1.0}, "In 5s": {"electrons_per_atom": 1.2, "centre_eV": -6.17, "lower_mark_eV": -9.1, "upper_mark_eV": -2.7}, "In 5p": {"electrons_per_atom": 2.3, "centre_eV": -3.74, "lower_mark_eV": -8.4, "upper_mark_eV": -0.7}, "Al 3p": {"electrons_per_atom": 2.3, "centre_eV": -3.79, "lower_mark_eV": -8.6, "upper_mark_eV": -0.8}, "Sn 5s": {"electrons_per_atom": 1.5, "centre_eV": -7.92, "lower_mark_eV": -10.2, "upper_mark_eV": -3.5}, "Sn 5p": {"electrons_per_atom": 2.7, "centre_eV": -3.83, "lower_mark_eV": -7.3, "upper_mark_eV": -1.3}}, "states_at_the_fermi_level_per_eV_per_atom": 0.5, "mean_states_per_eV_per_atom_in_ranges_from_the_fermi_level": {"−1.5 to 0 eV": 1.13, "−0.3 to 0 eV": 0.56, "0 to 0.3 eV": 0.38, "0 to 1.5 eV": 0.42}, "shares_at_the_fermi_level_percent": {"Ni 3d": 65, "Sn 5p": 14, "In 5p": 10, "Al 3p": 4, "Sn 5s": 2, "In 5s": 1, "the rest": 4}, "states_at_the_fermi_level_per_eV_per_atom_of_its_element": {"Ni 3d": 0.65, "In 5s": 0.029, "In 5p": 0.29, "Al 3p": 0.25, "Sn 5s": 0.039, "Sn 5p": 0.29}}, "ground_state": {"method": "r²SCAN", "program": "our DFT code", "energy_above_hull_meV_per_atom": 58, "magnetic_order": "none"}, "notes_on_the_results": {"notes": ["Energies are from the Fermi level, and states are counted down to −12 eV, or −17 for In 5s, In 5p, Al 3p, Sn 5s and Sn 5p. A shell may have gaps between its marks, so its centre is a mean and needn't be a level. Weight in a distant band can pull a mark far out, and the centre too.", "Within 1.5 eV of the Fermi level the density of states, per eV and atom and averaged over about 0.1 eV, is highest (3.04) at −1.25 eV. It stays above half of that from −1.48 to −1.02 eV. Within 1.5 eV of the Fermi level it is lowest (0.32) at +1.45 eV."]}, "run_times": {"this_property": ["Our DFT code, r²SCAN single point with density of states (12 atoms, 224 k-points, 1,560-point k-mesh for the density of states): 67 s on 16 vCPUs (AMD EPYC)."]}}